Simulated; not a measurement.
{"formula": "Bi4Te3Se3", "space_group": "Cm", "property": "Bader charges", "method": {"name": "r²SCAN+rVV10, with Bader's analysis of the density", "program": "our DFT code", "known_error": "In our tests on over 100 crystals, our DFT code's and VASP's mean charges of an element differed by 0.01 e in the median, and by about 0.3 e at most, in perchlorates, where our DFT code's match a calculation with all the electrons."}, "notes": ["Sites are numbered by element in the order of the structure's list, and are given only where an element's atoms differ by 0.05 e or more.", "A Bader charge is not an oxidation state: in a salt it's usually smaller, and in an alloy it also counts how the atoms share the space.", "Our own script averages the atoms' charges, and gives any maximum of the density on a bond between two like atoms of a non-metal or metalloid to those atoms.", "The values leave out spin–orbit coupling.", "The remaining notes are on the crystal's structure and ground state.", "The ground state's two gaps alone don't show whether spin–orbit coupling has inverted the bands.", "Without spin–orbit coupling, the gap in r²SCAN+rVV10 of a compound of Pb, Bi or Po can be far wider than the real one, as it is in PbTe and Bi₂Te₃.", "With spin–orbit coupling a gap in r²SCAN+rVV10 is usually too narrow, unless the bands are inverted, so it needn't be nearer the real one than the gap without."], "values": {"mean_charges_e": {"Bi": 0.94, "Te": -0.43, "Se": -0.82}, "charges_of_unlike_sites_e": {"Bi1": 0.87, "Bi2": 0.96, "Bi3": 0.87, "Bi4": 1.04, "Se1": -0.89, "Se2": -0.69, "Se3": -0.88}, "mean_basin_volumes_Å3": {"Bi": 25.6, "Te": 40.7, "Se": 32.1}}, "structure": {"cell": {"a": 20.549, "b": 4.264, "c": 7.378, "beta": 96.98}, "sites": [["Bi", "2a", 0, 0, 0], ["Bi", "2a", 0.1828, 0, 0.3901], ["Bi", "2a", 0.4979, 0, 0.4997], ["Bi", "2a", 0.6821, 0, 0.8997], ["Te", "2a", 0.4124, 0, 0.8071], ["Te", "2a", 0.7687, 0, 0.5904], ["Te", "2a", 0.9117, 0, 0.3011], ["Se", "2a", 0.092, 0, 0.6976], ["Se", "2a", 0.2568, 0, 0.0873], ["Se", "2a", 0.5904, 0, 0.1982]], "relaxed_in": "r²SCAN+rVV10", "starting_structure": "a calculated one from the Alexandria database"}, "ground_state": {"method": "r²SCAN+rVV10", "program": "our DFT code", "energy_above_hull_meV_per_atom": 1, "magnetic_order": "none"}, "run_times": {"this_property": ["Our DFT code, r²SCAN+rVV10 single point with Bader charges (10 atoms, 135 k-points): 17 s on 16 vCPUs (AMD EPYC)."]}}